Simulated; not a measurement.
{"formula": "HfCuSi", "space_group": "Pnma", "property": "electric field gradients and quadrupole couplings", "method": {"name": "r²SCAN", "program": "dft", "known_error": "In our tests on 74 crystals, 83 quadrupole couplings of various elements lay typically 10% from the measured ones, and within 25% four times in five, though small ones can be far off."}, "notes": ["The gradients are for atoms at rest. Vzz is the tensor's principal value of largest size. A coupling is the size of eQVzz/h, for the isotope's tabulated quadrupole moment Q (Stone, IAEA, INDC(NDS)-0833, 2021).", "Spin–orbit coupling is left out, which can move the gradients at and beside Hf. In our tests it moved some heavy elements' by next to nothing, and Bi's in Bi₂Se₃ by over half."], "caution": "Some of these results are doubtful; see the notes after them.", "structure": {"cell": {"a": 6.418, "b": 3.881, "c": 7.216}, "sites": [["Hf", "4c", 0.0096, 0.25, 0.1927], ["Cu", "4c", 0.1697, 0.25, 0.5769], ["Si", "4c", 0.2796, 0.25, 0.8987]], "relaxed_in": "r²SCAN", "starting_structure": "a calculated one from the Materials Project"}, "values": {"sites": {"Hf": {"Vzz_1e21_V_per_m2": -9.26, "asymmetry": 0.71, "isotope": "177Hf", "quadrupole_coupling_size_MHz": 755, "highest_NQR_line_MHz": 153}, "Cu": {"Vzz_1e21_V_per_m2": 1.64, "asymmetry": 0.67, "Vzz_axis": "at 72° to its shortest bond (to Si)", "isotope": "63Cu", "quadrupole_coupling_size_MHz": 8.72, "highest_NQR_line_MHz": 4.67}, "Si": {"Vzz_1e21_V_per_m2": 3.04, "asymmetry": 0.18}}}, "ground_state": {"method": "r²SCAN", "program": "dft", "energy_above_hull_meV_per_atom": 0, "magnetic_order": "none"}, "notes_on_the_results": {"notes": ["By Löwdin's projections, Cu's d orbitals hold 9.64 electrons, and dxy + dx²−y² − (dxz + dyz)/2 − dz² is −0.02, with z along the axis of Vzz. These counts move charge from anions to cations, so they compare only between sites with like neighbours, and to about 0.03 electron. A positive imbalance makes Vzz more positive, but uneven p orbitals, which aren't counted, often outweigh it.", "At Hf and Si, a coarser mesh of k-points may change the gradient by up to a quarter, or by 0.04 × 10²¹ V/m² where it is small."]}, "run_times": {"this_property": ["r²SCAN single point with electric field gradients (12 atoms, 1,008 k-points): 21 s on 16 vCPUs (AMD EPYC).", "r²SCAN single point with electric field gradients (12 atoms, 500 k-points): 41 s on 4 vCPUs (AMD EPYC).", "r²SCAN single point (12 atoms, 500 k-points): 65 s on 4 vCPUs (AMD EPYC).", "Together these used 13 vCPU-minutes."]}}